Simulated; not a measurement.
{"formula": "YIr3", "space_group": "R-3m", "property": "optical response and colour of a metal", "method": {"name": "r²SCAN", "program": "dft", "known_error": "In our tests on 21 metals, its reflectance near 633 nm missed the measured one by 4 percentage points in the median, but by 19 to 28 in copper, TiN and AuAl₂, and in an earlier test by 38 in VN."}, "notes": ["The spectrum is that of independent particles, without local fields or spin–orbit coupling. The free electrons' damping isn't calculated, but taken as 0.1 eV. The transitions between bands are smeared by 0.1 eV, and their lifetimes, which would smooth peaks and dips, are left out.", "A reflectance is a flat surface's at normal incidence, and the colour is that of its mirror reflection in daylight. They and ε are means over polarisations. The film is free-standing and has that mean ε, and the sunlight is AM1.5G. The sphere is far smaller than the wavelength, and a value for a range is a mean over photon energy.", "The lowest plasmon is taken as the first energy at which ε₁ rises through zero with an ε₂ under 2, or under 5 if that zero is sharp. The strongest peak of energy loss can lie far higher. Over 8 eV ε₁ often grazes zero, so the plasmon can be many eV wide, and another zero could have counted. Its energy hasn't been tested against measurement.", "The remaining notes are on the crystal's structure and ground state.", "A real form can lie above another if it is made at high pressure or temperature. DFT can also misrank two forms, as r²SCAN puts rutile above anatase, and hcp Co above bcc."], "caution": "The crystal's structure or ground state is in some doubt; see the notes after the results.", "values": {"unscreened_plasma_energy_of_free_electrons_eV": 3.12, "least_unscreened_plasma_energy_over_polarisations_eV": 2.98, "polarisation_of_plasmon_and_onset": "along c", "lowest_plasmon_eV": 14.93, "interband_onset_eV": null, "reflectance_percent": {"450 nm": 58, "550 nm": 62, "633 nm": 66, "650 nm": 66}, "permittivity_at_633_nm": {"ε1": -9.5, "ε2": 30}, "interband_ε2": {"0.5 eV": 109, "0.75 eV": 65, "1 eV": 54, "1.25 eV": 50, "1.5 eV": 45, "2 eV": 28, "3 eV": 19, "5 eV": 7.8}, "plasmonic_quality_−ε1/ε2_at_633_nm": 0.32, "colour_CIELAB": {"L*": 83, "a*": 1, "b*": 4, "C*": 4}, "sunlight_absorbed_by_an_opaque_piece_percent": 35, "daylight_through_a_10_nm_film_percent": 16, "width_of_hyperbolic_range_eV": 0.0, "absorption_of_a_small_sphere_in_water_um2_per_um3": {"400 to 700 nm": 11, "700 to 1350 nm": 3.1}, "mean_interband_ε2_from_800_to_2500_nm": 60}, "structure": {"cell": {"a": 5.276, "c": 26.2}, "sites": [["Y", "3a", 0, 0, 0], ["Y", "6c", 0, 0, 0.1391], ["Ir", "3b", 0, 0, 0.5], ["Ir", "6c", 0, 0, 0.3325], ["Ir", "18h", 0.1658, 0.8342, 0.4151]], "relaxed_in": "r²SCAN", "starting_structure": "a calculated one from the Materials Project"}, "ground_state": {"method": "r²SCAN", "program": "dft", "energy_above_hull_meV_per_atom": 12, "magnetic_order": "none"}, "notes_on_the_results": {"notes": ["The free electrons' plasma energy is 3.12 eV (3.0 across c and 3.4 along c). The plasmon is given for light polarised along c, where the crystal conducts best. That polarisation's ε₁ first rises through zero at 0.80 eV, but with an ε₂ of 59 that is too damped to count as a plasmon. The lowest zero that is sharp, or has little loss, is the plasmon at 14.93 eV.", "For light polarised along c, the ε₂ of the transitions between bands is already over 1 at 0.3 eV, the lowest energy that is looked at, so no onset is given. A clear window, in which it stays under 1 just above the plasmon, is looked for only where the plasmon lies under 5 eV.", "At 633 nm, depending on the polarisation, it reflects 63% across c and 72% along c, a contrast of 9 points.", "The absorption of a small sphere of it in water has no strong, clear peak between 0.5 and 5 eV, but rises to 69 μm² per μm³ by 5 eV. The sphere's plasmon needs ε₁ near −3.5 and a small ε₂.", "From 0.81 eV to 1.31 eV, ε₁ is negative for one polarisation and positive for another. But to count as hyperbolic it has to be larger in size than ε₂ in both, and no such range is 0.05 eV wide. Within that stretch it comes nearest at 1.16 eV, where ε is −3.0 + 49i across c and 15 + 60i along c.", "The remaining notes are on the crystal's structure and ground state.", "Another structure of this formula, one built by analogy with a form of YRh₃, in space group P6_3/mmc, lies 8 meV per atom below the crystal."]}, "run_times": {"this_property": ["r²SCAN single point with independent-particle optics (12 atoms, 256 k-points, 123 empty bands): 89 min on 4 vCPUs (AMD EPYC)."]}}